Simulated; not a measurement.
{"material": "amorphous Al₆₄Ti₁₆Hf₁₃La₇ oxide", "family": "amorphous high-κ oxides", "design": {"base": "Al", "second": "Hf", "second_percent": 13, "third": "Ti", "third_percent": 16, "fourth": "La", "fourth_percent": 7, "nitrogen": 0}, "nominal_atomic_percent": {"Al": 24.2, "Hf": 4.91, "La": 2.65, "O": 62.19, "Ti": 6.05}, "method": "One cell of this glass, which learned potentials quenched from the melt and DFT then relaxed. One cell's values scatter about the glass's. Springs kept the hot anions from pairing. So fast a quench leaves more disorder than a real glass has, and the composition may really crystallise or unmix. VASP then calculated the cells in r²SCAN+rVV10 at one k-point, without spin. A cell counts as relaxed if no force is over 0.15 eV/Å. A learned potential proposes how the ions follow a strain or a field, and directions in which it slides are pinned. That can leave one cell's modulus a fifth too high. The moduli are Voigt's averages, an upper bound. Neighbours are counted within 1.32 times the cation's usual distance to its three nearest anions, and their means are over the cations. The mean bond length averages each kind of bond's median. The formation energy is from the elements' crystals and molecules, whose runs had their own cutoff and k-meshes, with no correction. The electrons' responses are plain r²SCAN's. The spectrum is of independent electrons on a finer mesh, with the empty bands raised by HSE06's shift. Tauc's line is fitted where α is 30,000 to 200,000 per cm, and no gap is given where it ends well below the cells' lowest transitions. The index is at 633 nm, from ε∞ in a finite field, with that spectrum's dispersion.", "check_against_measurements": {"summary": "Against measurements on dense films and bulk glasses of oxides and oxynitrides, this method's mean error, and its root-mean-square error in a change, were: density 1% low and 5% (45 cases); Young's modulus 18% low and 21% (29 cases); index 1% high and 3% (34 cases); dielectric constant κ 3% low and 37% (76 cases); Tauc gap 13% low and 23% (31 cases, and 1 with no value). Over amorphous materials of all sorts, they were 1% high and 2% for 50 bond lengths, and 1% high and 13% for 53 coordination numbers. No formation energy or thermal conductivity was compared.", "properties": {"density": {"bar": "met", "least_change_taken_as_resolved": "12%"}, "Young's modulus": {"bar": "missed, with an error in a change of 21% (23% among films), against a bar of 11% and 64% for predicting no change", "least_change_taken_as_resolved": "26%"}, "refractive index": {"bar": "missed, with an error in a change of 4.1% among films, against a bar of 3.5% and 19% for predicting no change", "least_change_taken_as_resolved": "7%"}, "dielectric constant κ": {"bar": "missed, with an error in a change of 37% (45% among films), against a bar of 15% and 90% for predicting no change", "least_change_taken_as_resolved": "57%"}, "Tauc gap": {"bar": "missed, with an error in a change of 23%, against a bar of 9% and 39% for predicting no change", "least_change_taken_as_resolved": "26%"}, "mean bond length": {"bar": "missed, with an error in a change of 2.7% among films, against a bar of 2% and 22% for predicting no change", "least_change_taken_as_resolved": "4%"}, "mean coordination number": {"bar": "missed, with an error in a change of 13% (15% among films), against a bar of 10% and 69% for predicting no change", "least_change_taken_as_resolved": "17%"}}}, "atoms_in_the_cell": {"Al": 23, "Hf": 5, "La": 3, "O": 61, "Ti": 6}, "density_g_per_cm3": 4.708, "youngs_modulus_gpa": 119.893, "mean_coordination": 5.27, "mean_bond_length_angstrom": 1.96, "formation_energy_ev_per_atom": -3.361, "static_dielectric_constant": 16.0, "refractive_index": 1.906, "tauc_gap_ev": 4.496, "bulk_modulus_gpa": 109.154, "shear_modulus_gpa": 45.52, "electronic_dielectric_constant": 3.533, "hse06_gap_between_levels_at_gamma_ev": 4.526, "failures": [], "structure_from_the_learned_potential": {"cubic_cell_side_angstrom": 10.394, "positions_angstrom": {"Al": [[0.89, 2.472, 8.102], [2.925, 3.412, 2.562], [9.285, 1.959, 5.925], [7.555, 10.036, 6.857], [6.425, 1.886, 7.712], [9.043, 0.712, 8.882], [7.572, 7.062, 1.938], [8.519, 2.872, 2.983], [1.626, 2.257, 5.054], [3.863, 6.205, 7.378], [10.15, 8.381, 8.312], [4.048, 0.786, 6.605], [5.699, 8.864, 2.389], [6.715, 0.945, 4.506], [9.708, 4.71, 0.835], [2.508, 9.08, 6.646], [1.71, 4.743, 9.255], [2.542, 9.928, 3.753], [7.445, 4.247, 5.269], [6.208, 6.914, 8.678], [1.181, 6.672, 6.859], [6.627, 9.696, 9.907], [4.73, 0.831, 1.886]], "Hf": [[5.74, 3.999, 2.703], [8.893, 4.983, 7.778], [4.322, 3.25, 9.604], [6.468, 7.087, 5.21], [0.895, 7.329, 1.085]], "La": [[9.708, 8.158, 4.539], [3.069, 6.625, 3.995], [2.32, 0.368, 10.213]], "O": [[8.898, 3.653, 6.235], [5.851, 0.699, 6.051], [3.265, 10.036, 5.37], [7.338, 3.273, 1.648], [0.634, 1.835, 6.481], [3.269, 2.267, 5.781], [8.315, 5.755, 1.084], [1.478, 0.935, 3.885], [10.014, 2.532, 4.267], [6.452, 2.81, 9.303], [2.85, 7.279, 1.393], [4.6, 2.047, 7.836], [0.27, 1.227, 9.141], [7.89, 7.098, 3.683], [0.596, 5.598, 0.038], [2.213, 5.984, 8.113], [7.118, 8.11, 9.466], [6.072, 5.101, 4.32], [5.116, 8.004, 3.932], [8.31, 0.547, 5.324], [7.493, 8.874, 1.909], [4.578, 6.825, 9.438], [1.612, 8.456, 3.873], [8.206, 0.207, 10.354], [4.241, 1.662, 0.375], [8.643, 4.571, 3.822], [4.441, 2.461, 2.84], [2.341, 2.891, 8.988], [2.917, 7.408, 6.333], [5.893, 0.188, 3.157], [9.888, 8.384, 2.084], [0.826, 8.544, 6.856], [5.403, 9.808, 0.794], [0.571, 5.983, 5.312], [6.294, 3.346, 6.45], [4.479, 4.613, 8.058], [1.825, 3.704, 3.96], [3.098, 4.76, 0.025], [5.461, 7.008, 7.056], [3.735, 5.109, 5.779], [8.289, 1.645, 7.577], [7.77, 5.786, 6.214], [5.76, 7.027, 1.639], [0.401, 4.145, 8.075], [9.942, 6.695, 7.805], [9.017, 9.623, 7.922], [0.5, 5.888, 2.653], [6.488, 0.105, 8.328], [9.988, 3.413, 1.989], [0.419, 0.266, 1.331], [5.47, 4.556, 0.622], [7.048, 2.656, 4.076], [3.843, 4.929, 2.53], [1.937, 2.388, 1.54], [0.646, 8.492, 9.826], [7.188, 5.444, 8.87], [3.103, 10.192, 7.859], [3.346, 10.176, 2.25], [7.558, 8.571, 5.901], [8.983, 3.873, 9.794], [8.825, 1.054, 2.612]], "Ti": [[0.06, 4.704, 3.956], [4.476, 3.633, 6.49], [0.502, 1.704, 2.437], [7.229, 4.121, 10.275], [4.245, 6.202, 0.689], [8.969, 10.005, 1.553]]}}, "structure_relaxed_by_dft": {"cubic_cell_side_angstrom": 10.404, "positions_angstrom": {"Al": [[0.901, 2.474, 8.105], [2.932, 3.416, 2.565], [9.299, 1.961, 5.92], [7.559, 10.05, 6.864], [6.437, 1.893, 7.718], [9.051, 0.721, 8.891], [7.595, 7.07, 1.936], [8.527, 2.874, 2.981], [1.645, 2.258, 5.06], [3.863, 6.214, 7.4], [10.149, 8.391, 8.335], [4.06, 0.794, 6.614], [5.705, 8.862, 2.386], [6.722, 0.945, 4.507], [9.705, 4.692, 0.812], [2.505, 9.1, 6.66], [1.713, 4.742, 9.272], [2.551, 9.94, 3.759], [7.46, 4.26, 5.274], [6.211, 6.922, 8.68], [1.18, 6.684, 6.884], [6.637, 9.707, 9.917], [4.737, 0.828, 1.884]], "Hf": [[5.75, 4.003, 2.707], [8.898, 4.986, 7.78], [4.33, 3.256, 9.607], [6.468, 7.094, 5.215], [0.884, 7.317, 1.105]], "La": [[9.7, 8.166, 4.549], [3.047, 6.616, 4.011], [2.328, 0.361, 10.229]], "O": [[8.917, 3.657, 6.226], [5.86, 0.712, 6.055], [3.271, 10.053, 5.38], [7.353, 3.296, 1.646], [0.638, 1.85, 6.475], [3.281, 2.276, 5.787], [8.355, 5.779, 1.072], [1.487, 0.941, 3.888], [10.01, 2.524, 4.249], [6.452, 2.814, 9.307], [2.844, 7.274, 1.382], [4.613, 2.063, 7.833], [0.278, 1.225, 9.139], [7.887, 7.103, 3.686], [0.614, 5.574, 0.065], [2.212, 5.981, 8.129], [7.126, 8.119, 9.469], [6.065, 5.095, 4.344], [5.104, 7.998, 3.925], [8.321, 0.548, 5.325], [7.501, 8.877, 1.902], [4.574, 6.834, 9.431], [1.606, 8.474, 3.882], [8.213, 0.205, 10.359], [4.242, 1.667, 0.377], [8.653, 4.576, 3.819], [4.449, 2.462, 2.836], [2.351, 2.9, 8.991], [2.917, 7.427, 6.36], [5.896, 0.183, 3.162], [9.884, 8.376, 2.097], [0.821, 8.554, 6.881], [5.413, 9.818, 0.795], [0.568, 5.978, 5.345], [6.324, 3.357, 6.469], [4.492, 4.614, 8.053], [1.826, 3.702, 3.966], [3.114, 4.765, 0.021], [5.466, 7.009, 7.057], [3.718, 5.127, 5.796], [8.297, 1.647, 7.576], [7.782, 5.801, 6.215], [5.778, 7.019, 1.634], [0.398, 4.147, 8.09], [9.95, 6.699, 7.838], [9.023, 9.639, 7.929], [0.531, 5.904, 2.701], [6.495, 0.111, 8.338], [9.992, 3.411, 1.977], [0.417, 0.262, 1.337], [5.477, 4.563, 0.619], [7.051, 2.661, 4.074], [3.853, 4.93, 2.532], [1.933, 2.397, 1.547], [0.627, 8.486, 9.86], [7.185, 5.446, 8.864], [3.102, 10.217, 7.873], [3.344, 10.192, 2.248], [7.556, 8.584, 5.907], [8.979, 3.872, 9.785], [8.82, 1.054, 2.601]], "Ti": [[0.06, 4.709, 3.983], [4.498, 3.651, 6.476], [0.501, 1.707, 2.438], [7.221, 4.126, 10.274], [4.248, 6.213, 0.687], [8.982, 10.008, 1.551]]}}, "run_times": ["melt and quench on the learned potential PET-MAD-S 1.6 (with VASP's single points, to correct its pressure), 6 runs (98 to 103 atoms): 3,074 to 3,385 s each on 4 vCPUs (Intel Xeon).", "r²SCAN+rVV10 relaxation in VASP, 6 runs (98 to 103 atoms): 335 to 1,480 s each on 16 vCPUs (AMD EPYC).", "r²SCAN response to a field in VASP, 4 runs (98 to 103 atoms): 1,282 to 2,610 s each on 16 vCPUs (AMD EPYC).", "r²SCAN+rVV10 force constants in VASP, 4 runs (98 to 103 atoms): 525 to 989 s each on 16 vCPUs (AMD EPYC, Intel Xeon).", "r²SCAN+rVV10 elastic constants in VASP, 6 runs (98 to 103 atoms): 1,118 to 3,062 s each on 16 vCPUs (AMD EPYC, Intel Xeon).", "HSE06 levels in VASP, 4 runs (98 to 103 atoms): 150 to 390 s each on 16 vCPUs (AMD EPYC, Intel Xeon).", "r²SCAN optical spectrum in VASP, 4 runs (98 to 103 atoms): 483 to 1,212 s each on 16 vCPUs (AMD EPYC, Intel Xeon)."]}